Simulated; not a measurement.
{"formula": "CuMnSbO6", "space_group": "P4_2nm", "property": "effective masses", "method": {"name": "r²SCAN+U without spin–orbit coupling or phonons, as the bare bands' conductivity masses, averaged over each edge's carriers at 300 K", "program": "The DFT code and BoltzTraP2 26.3.1"}, "notes": ["A carrier's mass is the harmonic mean over directions.", "The distance to the next band is the least at one k-point, among the states within 0.1 eV of the edge.", "The masses are averaged over magnetic domains.", "The moments are held in their order, which a real crystal may have lost at 300 K. Another order, even of nearly the same energy, can halve or double a heavy mass.", "These masses can depend strongly on the U, and with the same U two codes differed by a quarter in one of our tests. Real carriers in such a crystal may hop as small polarons, which are left out.", "The remaining notes are on the crystal's structure and ground state.", "r²SCAN binds monovalent Cu in oxides too weakly against divalent Cu and the metal, by about 0.1 eV for each Cu atom in our test against measurement. So it makes Cu₂O unstable against CuO and Cu, though the real one is stable.", "r²SCAN+U can choose the wrong magnetic order, or give one to a crystal that really has none."], "caution": "Some of these results are doubtful; see the notes after them.", "structure": {"cell": {"a": 4.517, "c": 8.99}, "sites": [["Cu", "2a", 0, 0, 0], ["Mn", "2a", 0, 0, 0.3321], ["Sb", "2a", 0, 0, 0.6675], ["O", "4c", 0.1892, 0.1892, 0.1715], ["O", "4c", 0.1921, 0.1921, 0.4951], ["O", "4c", 0.2012, 0.2012, 0.8336]], "relaxed_in": "r²SCAN+U (U = 1.7 eV on Mn)", "starting_structure": "a calculated one from the Alexandria database"}, "values": {"electron_mass_mₑ": 3.4, "electron_masses_by_direction_mₑ": {"in the ab plane": 3.3, "along c": 3.7}, "electron_density_of_states_mass_mₑ": 5.5, "effective_density_of_conduction_states_at_300_K_per_cm3": 3.2e+20, "distance_to_the_next_conduction_band_of_its_spin_eV": 0.08, "hole_mass_mₑ": 1.7, "hole_masses_by_direction_mₑ": {"in the ab plane": 1.6, "along c": 1.8}, "hole_density_of_states_mass_mₑ": 1.6, "effective_density_of_valence_states_at_300_K_per_cm3": 5.1e+19, "distance_to_the_next_valence_band_of_its_spin_eV": 0.34}, "ground_state": {"method": "r²SCAN+U", "program": "dft", "energy_above_hull_meV_per_atom": 22, "magnetic_order": "antiferromagnetic"}, "notes_on_the_results": {"notes": ["The gap of these bands, 0.61 eV, is well under HSE06's, 1.80, but HSE06 can overstate the gaps of such compounds, so either may be the nearer.", "The magnetic cell is twice as large as the crystal's primitive cell. That folds the bands, so the next band can be the same one, brought from another wavevector.", "The remaining notes are on the crystal's structure and ground state.", "In its magnetic order, a distortion shifts atoms by up to 0.02 Å, which is averaged out in the structure that is given.", "The crystal has moments on Cu, which has no U, and in our tests on such compounds the gap in r²SCAN+U was typically a third of HSE06's."], "on_the_method": {"known_error": "We have no test on magnets or on bands as narrow as its electrons', whose masses depend strongly on the functional and the U, and whose real carriers often hop as small polarons."}}, "run_times": {"this_property": ["r²SCAN+U single point with band energies, 8 runs (36 atoms, 112 k-points, spin-polarised): from 46 s (bands at 1 k-point) to 4.0 min (bands at 282 k-points) on 16 vCPUs (AMD EPYC), summing to 21 min.", "BoltzTraP2, band interpolation and Boltzmann transport (36 atoms, 16 bands, 518 irreducible k-points): 6 s on 4 vCPUs (Intel Xeon).", "Together these used 5.7 vCPU-hours."]}}